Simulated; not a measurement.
{"formula": "MnAl4", "space_group": "Cm", "property": "surface energy and work function", "of": {"face": "(0 0 1)", "terminations": ["Mn, with 2 Al at 0.86 Å beneath it as cut", "2 Al, with Al at 0.34 Å, 2 Al at 0.69 Å and 2 Mn at 1.28 Å beneath it as cut"]}, "method": {"name": "r²SCAN on a slab", "program": "dft", "known_error": "In our r²SCAN tests on four faces of Fe and Ni, work functions were 0.25 to 1.0 eV too low, and Fe's mean surface energy matched measurement; other magnets' are untested."}, "notes": ["The slab was started in the crystal's magnetic order, and no other was tried at the face.", "The surface stress is rough: in our test on one face of a metal, it went from 0.8 to 1.9 N/m with the mesh and the thickness.", "The moments are sizes, for each element's outermost atoms, however deep those lie. Each is within a sphere whose radius is about 0.4 of its atom's shortest bond, so a change in that bond at the face changes the value by that alone.", "The cut breaks 36.1 Al–Al (2.71 to 3.05 Å) and 15.8 Mn–Al (2.53 to 2.75 Å) bonds per nm², for the two new faces together.", "The slab's two sides differ, so its energy and stress are their means, and any pair of numbers is in the order of the terminations.", "The slab is bare and stoichiometric. A learned potential (PET-OMat) chose its cut and starting positions, from which r²SCAN relaxed it, with its middle held. A reconstruction may have been missed, and no other thickness was tried.", "The remaining notes are on the crystal's structure and ground state.", "r²SCAN can give a metal moments that are too large, or that the real one lacks, and can choose the wrong order."], "caution": "The crystal's structure or ground state is in some doubt; see the notes after the results.", "values": {"mean_surface_energy_J_per_m2": 1.3, "work_function_eV": [4.09, 4.11], "mean_tensile_surface_stress_averaged_over_directions_N_per_m": 1.1, "outer_atoms_move_out_from_slab_middle_A": [{"Mn": -0.02}, {"Al": 0.09}], "moment_within_spheres_of_topmost_atoms_μB": [{"Mn": 3.84}, {"Mn": 2.76}], "their_moment_within_spheres_in_the_crystal_μB": [{"Mn": 2.13}, {"Mn": 2.23}]}, "structure": {"cell": {"a": 5.106, "b": 17.383, "c": 5.033, "beta": 99.64}, "sites": [["Mn", "2a", 0, 0, 0], ["Mn", "4b", 0.1422, 0.3621, 0.6545], ["Al", "2a", 0.4908, 0, 0.8433], ["Al", "2a", 0.8354, 0, 0.4806], ["Al", "4b", 0.1512, 0.118, 0.7731], ["Al", "4b", 0.2689, 0.2295, 0.3972], ["Al", "4b", 0.3063, 0.3743, 0.1727], ["Al", "4b", 0.3267, 0.0754, 0.3053], ["Al", "4b", 0.4525, 0.2466, 0.9119]], "relaxed_in": "r²SCAN", "starting_structure": "a guess, made by putting other elements into another crystal's structure, and relaxing or resizing it with learned potentials", "slab": {"atoms": 90, "thickness_A": 14.9, "surface_cell": {"a": 9.05, "b": 10.21, "gamma": 106.2}}}, "ground_state": {"method": "r²SCAN", "program": "dft", "energy_above_hull_meV_per_atom": 28, "magnetic_order": "antiferromagnetic"}, "notes_on_the_results": {"notes": ["Another cut of this face gives 1.46 J/m², as the mean of its two sides.", "The remaining notes are on the crystal's structure and ground state.", "In its magnetic order, a distortion shifts atoms by up to 0.01 Å, which is averaged out in the structure that is given."]}, "run_times": {"this_property": ["The learned potential PET-OMat, first guess at the structure, which DFT may not use (30 atoms): 8 s on 4 vCPUs (Intel Xeon).", "The learned potential PET-OMat, screening and relaxations of candidate slabs, 5 runs: from 74 s (at most 96 atoms, 1 face) to 3.5 min (at most 96 atoms, 10 faces) on 16 vCPUs (AMD EPYC), summing to 12 min.", "r²SCAN relaxation in a fixed cell, 5 runs (spin-polarised, cell with vacuum): from 4.0 min (60 atoms, 30 k-points, 7 steps) to 4.9 min (90 atoms, 16 k-points, 6 steps) on 16 vCPUs (AMD EPYC), summing to 22 min.", "r²SCAN single point, 8 runs (spin-polarised): from 1.8 min (30 atoms, 504 k-points) to 4.6 min (90 atoms, 36 k-points, cell with vacuum) on 16 vCPUs (AMD EPYC), summing to 26 min.", "Together these used 16 vCPU-hours.", "These runs were for 5 cuts of its faces together."]}}